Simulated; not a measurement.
{"formula": "CaFeCmO4", "space_group": "Cmc2_1", "property": "Bader charges", "method": {"name": "r²SCAN+U (U = 2.5 eV on Fe), with Bader's analysis of the density", "program": "our DFT code", "known_error": "In our tests on over 100 crystals, our DFT code's and VASP's mean charges of an element differed by 0.01 e in the median, and by about 0.3 e at most, in perchlorates, where our DFT code's match a calculation with all the electrons."}, "notes": ["A Bader charge is not an oxidation state: in a salt it's usually smaller, and in an alloy it also counts how the atoms share the space.", "Our own script averages the atoms' charges, and gives any maximum of the density on a bond between two like atoms of a non-metal or metalloid to those atoms.", "The values leave out spin–orbit coupling.", "The remaining notes are on the crystal's structure and ground state.", "Nearly all the compounds of Cm from which the hull is built are copies of like elements' compounds, so a missing competing phase is likelier than usual.", "In our tests on oxides, the gap in r²SCAN with a U missed measured ones by 0.5 eV on average, and was about as often too wide as too narrow.", "r²SCAN+U can choose the wrong magnetic order, or give one to a crystal that really has none."], "values": {"mean_charges_e": {"Ca": 1.58, "Fe": 1.87, "Cm": 2.07, "O": -1.38}, "mean_basin_volumes_Å3": {"Ca": 11.9, "Fe": 7.1, "Cm": 17.2, "O": 13.3}}, "structure": {"cell": {"a": 5.375, "b": 11.9, "c": 5.584}, "sites": [["Ca", "4a", 0, 0.1055, 0], ["Fe", "4a", 0, 0.2448, 0.4805], ["Cm", "4a", 0, 0.3911, 0.9648], ["O", "4a", 0, 0.0788, 0.4159], ["O", "4a", 0, 0.4258, 0.5554], ["O", "8b", 0.2494, 0.2288, 0.7336]], "relaxed_in": "r²SCAN+U (U = 2.5 eV on Fe)", "starting_structure": "a guess, made by putting other elements into another crystal's structure, with its cell estimated from like compounds, by learned potentials and a fit to DFT's volumes"}, "ground_state": {"method": "r²SCAN+U", "program": "our DFT code", "energy_above_hull_meV_per_atom": 51, "magnetic_order": "antiferromagnetic"}, "run_times": {"this_property": ["Our DFT code, r²SCAN+U single point with Bader charges (14 atoms, 240 k-points, spin-polarised): 58 s on 16 vCPUs (Intel Xeon)."]}}